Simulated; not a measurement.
{"material": "amorphous In₀.₉Er₀.₁O₁.₅ on monolayer WS₂", "family": "amorphous insulators on monolayer channels", "design": {"channel": "WS2", "host": "In", "guest": "Er", "share": 0.1, "nitrogen": 0}, "what": "one cell of amorphous In₀.₉Er₀.₁O₁.₅", "formula": "Er5In41O69", "method": "Quenched from the melt with the learned potential PET-MAD, which also gave the vibrations, and relaxed with its cell in r²SCAN (our DFT code). The gap with vibrations is from one snapshot, so its difference from the gap at rest is noisy. A gap is at Γ. It passes over one filled level for every 20 anions, and up to as many empty ones that are spread over fewer than ten atoms. The optical permittivity is from r²SCAN in VASP.", "check_against_measurements": {"summary": "This method failed its check, against 20 barriers for holes by photoemission on MoS₂ and WS₂ of one or more layers. A change of insulator was 1.31 eV off (root mean square), where 0.5 was allowed and predicting no change gives 1.28. The values were 1.0 eV off, and the worst, one each of TiO₂ and ZnO, 2.5 eV. Three changes of channel on silica were 0.95 eV off, against 0.57. Six conduction edges by internal photoemission were from 0.4 eV too low to 1.4 eV too high. These figures are from before hydrogen was tethered to the anions in the melt. The channel's gap, which the barrier for electrons subtracts, is unchecked, as are the density, the permittivity and the bonds.", "properties": {}}, "known_limit": "Where our DFT code holds a lanthanide's 4f shell in the core, it uses pslibrary's PAW files with an added f projector. That projector was set by agreement with VASP, so a repeat in VASP isn't wholly independent.", "caveats": ["The learned potential treated Er as Y. DFT has Er with its 4f shell in the core, so the edges leave out any 4f levels.", "By our own rule, a cell is partly crystallised if its cations' strongest Bragg peak is over half a perfect crystal's. Glassy ones have 0.15 to 0.4 of it, and some lie between.", "The hybrid's gaps of these glasses can miss those of real films by about 2 eV either way. Silica's is 9.9 eV against a measured 8.9 (Afanas'ev and Stesmans, 2000)."], "quench_ps": 13.8, "partly_crystallised": false, "density_g_cm3": 6.922, "optical_permittivity_zz": 4.399, "gap_ev": {"r2scan": 1.522, "hse06": 2.463, "dielectric_dependent_pbe0": 2.982, "dielectric_dependent_pbe0_with_vibrations": 2.755}, "cations": {"Er": {"anions_around": 6.6, "median_bond_angstrom": 2.271}, "In": {"anions_around": 5.293, "median_bond_angstrom": 2.155}}, "largest_force_left_ev_angstrom": 0.036, "structure_from_learned_potential": {"lattice_angstrom": [[11.743, 0.0, 0.0], [0.0, 11.743, 0.0], [0.0, 0.0, 11.743]], "sites_fractional": [["Er", 0.6455, 0.4161, 0.2195], ["O", 0.0567, 0.8364, 0.964], ["O", 0.5061, 0.9011, 0.5925], ["O", 0.713, 0.3006, 0.3704], ["O", 0.5843, 0.6567, 0.7781], ["O", 0.085, 0.4265, 0.2751], ["In", 0.7303, 0.1056, 0.1096], ["Er", 0.929, 0.5338, 0.9468], ["O", 0.6058, 0.8677, 0.3831], ["In", 0.9912, 0.2397, 0.9664], ["O", 0.7244, 0.7244, 0.9407], ["O", 0.4164, 0.5561, 0.9817], ["In", 0.2559, 0.1706, 0.045], ["In", 0.2727, 0.6015, 0.8715], ["In", 0.7602, 0.7298, 0.7666], ["O", 0.6713, 0.1814, 0.8364], ["O", 0.8226, 0.4824, 0.2508], ["In", 0.6429, 0.867, 0.0086], ["O", 0.7971, 0.7333, 0.3506], ["O", 0.3368, 0.4465, 0.7843], ["In", 0.1321, 0.5129, 0.4246], ["In", 0.0902, 0.1037, 0.7516], ["O", 0.7438, 0.818, 0.1552], ["O", 0.817, 0.5372, 0.5757], ["In", 0.7657, 0.9208, 0.2997], ["In", 0.432, 0.5395, 0.4275], ["O", 0.3034, 0.0025, 0.0163], ["O", 0.787, 0.3079, 0.6086], ["O", 0.7393, 0.7852, 0.6003], ["O", 0.5755, 0.4256, 0.8587], ["O", 0.1286, 0.5626, 0.9702], ["O", 0.9967, 0.1246, 0.5888], ["O", 0.5608, 0.3964, 0.596], ["O", 0.8883, 0.0018, 0.19], ["In", 0.4267, 0.9746, 0.1412], ["In", 0.4316, 0.8401, 0.4239], ["O", 0.508, 0.8104, 0.1162], ["O", 0.2339, 0.6088, 0.1905], ["O", 0.2836, 0.7481, 0.0054], ["In", 0.318, 0.3038, 0.2857], ["In", 0.1117, 0.2367, 0.5108], ["O", 0.8295, 0.2439, 0.0686], ["In", 0.5562, 0.1795, 0.369], ["O", 0.6333, 0.1307, 0.5203], ["O", 0.5652, 0.0382, 0.0405], ["O", 0.2139, 0.6725, 0.4567], ["In", 0.8649, 0.6932, 0.5105], ["Er", 0.251, 0.8885, 0.886], ["O", 0.2937, 0.4334, 0.4096], ["O", 0.3494, 0.1338, 0.2068], ["Er", 0.82, 0.1731, 0.4793], ["In", 0.9303, 0.953, 0.6018], ["In", 0.5077, 0.0874, 0.8722], ["In", 0.0292, 0.0854, 0.2547], ["O", 0.6638, 0.0759, 0.2682], ["In", 0.7208, 0.3295, 0.9344], ["O", 0.1643, 0.2167, 0.8775], ["O", 0.8306, 0.9818, 0.449], ["In", 0.2726, 0.0427, 0.3529], ["In", 0.6696, 0.9449, 0.5442], ["In", 0.2668, 0.7236, 0.6176], ["O", 0.3941, 0.2218, 0.929], ["In", 0.9095, 0.8583, 0.0733], ["O", 0.0362, 0.7925, 0.227], ["O", 0.9456, 0.216, 0.3424], ["O", 0.6078, 0.5387, 0.3794], ["O", 0.6178, 0.9283, 0.8329], ["O", 0.1884, 0.2032, 0.3602], ["O", 0.0048, 0.3912, 0.0611], ["O", 0.9098, 0.6298, 0.7832], ["O", 0.9392, 0.668, 0.0778], ["O", 0.9971, 0.6274, 0.4016], ["O", 0.4123, 0.0913, 0.4483], ["O", 0.4897, 0.3307, 0.3069], ["O", 0.1534, 0.6623, 0.7417], ["O", 0.0556, 0.3977, 0.5568], ["In", 0.3101, 0.2724, 0.7727], ["O", 0.7816, 0.0477, 0.6503], ["In", 0.4938, 0.5114, 0.7135], ["In", 0.3939, 0.6675, 0.133], ["In", 0.7918, 0.0311, 0.8238], ["O", 0.0041, 0.8036, 0.5537], ["O", 0.0876, 0.1644, 0.1077], ["In", 0.0263, 0.7756, 0.7872], ["In", 0.9317, 0.3469, 0.2226], ["O", 0.902, 0.3702, 0.8398], ["O", 0.4601, 0.1801, 0.7093], ["O", 0.3488, 0.7484, 0.7818], ["O", 0.2978, 0.3476, 0.1072], ["O", 0.2275, 0.1718, 0.6436], ["O", 0.1077, 0.9787, 0.3716], ["O", 0.7578, 0.4873, 0.0028], ["O", 0.3446, 0.9002, 0.2792], ["In", 0.5037, 0.8195, 0.7487], ["In", 0.127, 0.7186, 0.088], ["O", 0.5709, 0.5773, 0.1412], ["O", 0.9464, 0.1168, 0.8514], ["In", 0.7015, 0.4346, 0.4899], ["O", 0.2916, 0.8864, 0.5311], ["In", 0.1021, 0.798, 0.3952], ["O", 0.4401, 0.6872, 0.3247], ["In", 0.6128, 0.5841, 0.9596], ["In", 0.4502, 0.3784, 0.9943], ["In", 0.1625, 0.4617, 0.1175], ["Er", 0.6237, 0.706, 0.2713], ["O", 0.5957, 0.3104, 0.0717], ["O", 0.417, 0.6175, 0.5863], ["O", 0.8812, 0.8748, 0.7679], ["O", 0.3879, 0.9776, 0.7883], ["In", 0.624, 0.2404, 0.6665], ["In", 0.9145, 0.4233, 0.6714], ["O", 0.1261, 0.9314, 0.7469], ["In", 0.9101, 0.6389, 0.2481], ["In", 0.3757, 0.0385, 0.6165], ["O", 0.7908, 0.9773, 0.9918]]}, "structure_after_r2scan": {"lattice_angstrom": [[11.858, 0.049, 0.148], [0.049, 11.554, 0.16], [0.148, 0.16, 11.644]], "sites_fractional": [["Er", 0.6593, 0.4202, 0.2087], ["O", 0.059, 0.8403, 0.9613], ["O", 0.5059, 0.906, 0.5916], ["O", 0.7197, 0.2985, 0.3649], ["O", 0.5855, 0.6595, 0.7774], ["O", 0.0864, 0.4205, 0.2829], ["In", 0.6985, 0.1253, 0.0973], ["Er", 0.9247, 0.5333, 0.9564], ["O", 0.6032, 0.86, 0.3823], ["In", 0.9886, 0.2345, 0.9724], ["O", 0.7223, 0.7238, 0.9408], ["O", 0.4149, 0.5484, 0.9847], ["In", 0.2536, 0.1687, 0.0483], ["In", 0.2736, 0.5987, 0.8744], ["In", 0.7638, 0.7308, 0.7682], ["O", 0.6682, 0.1847, 0.8332], ["O", 0.8284, 0.4831, 0.2544], ["In", 0.6417, 0.8697, 0.0078], ["O", 0.7958, 0.7338, 0.3486], ["O", 0.3388, 0.4546, 0.7727], ["In", 0.14, 0.5141, 0.4235], ["In", 0.0913, 0.1034, 0.7512], ["O", 0.7406, 0.8187, 0.152], ["O", 0.813, 0.5422, 0.5801], ["In", 0.762, 0.9249, 0.2937], ["In", 0.4481, 0.5152, 0.426], ["O", 0.2971, 0.9976, 0.0179], ["O", 0.7856, 0.3125, 0.6088], ["O", 0.7414, 0.7893, 0.6026], ["O", 0.579, 0.426, 0.856], ["O", 0.126, 0.5608, 0.9735], ["O", 0.995, 0.1251, 0.5903], ["O", 0.5592, 0.4092, 0.5812], ["O", 0.8962, 0.9945, 0.1914], ["In", 0.4189, 0.9666, 0.1429], ["In", 0.4341, 0.8147, 0.4321], ["O", 0.5056, 0.8049, 0.114], ["O", 0.2301, 0.6038, 0.1949], ["O", 0.2845, 0.7443, 0.0047], ["In", 0.324, 0.2935, 0.2941], ["In", 0.1077, 0.2391, 0.5063], ["O", 0.8258, 0.2433, 0.0643], ["In", 0.5607, 0.1866, 0.3683], ["O", 0.6324, 0.1349, 0.5215], ["O", 0.5523, 0.0375, 0.0363], ["O", 0.2152, 0.6746, 0.4602], ["In", 0.8643, 0.6975, 0.5085], ["Er", 0.2504, 0.888, 0.8859], ["O", 0.2964, 0.4245, 0.4186], ["O", 0.349, 0.1271, 0.2075], ["Er", 0.8199, 0.1736, 0.4855], ["In", 0.9288, 0.9534, 0.5984], ["In", 0.5035, 0.0893, 0.8673], ["In", 0.0293, 0.0766, 0.2608], ["O", 0.6542, 0.0758, 0.2618], ["In", 0.7273, 0.3327, 0.925], ["O", 0.1616, 0.2192, 0.8784], ["O", 0.827, 0.9838, 0.4444], ["In", 0.2757, 0.032, 0.3668], ["In", 0.668, 0.9462, 0.541], ["In", 0.2672, 0.7265, 0.6191], ["O", 0.3902, 0.2242, 0.9271], ["In", 0.9077, 0.8659, 0.067], ["O", 0.0392, 0.7901, 0.2262], ["O", 0.9501, 0.2107, 0.3525], ["O", 0.6212, 0.538, 0.3681], ["O", 0.6166, 0.9314, 0.8303], ["O", 0.1875, 0.1944, 0.3596], ["O", 0.0031, 0.3893, 0.0659], ["O", 0.9112, 0.6254, 0.7878], ["O", 0.9356, 0.6734, 0.0748], ["O", 0.9988, 0.6253, 0.4038], ["O", 0.4066, 0.1188, 0.4463], ["O", 0.4931, 0.3446, 0.305], ["O", 0.1553, 0.6601, 0.7441], ["O", 0.0547, 0.4004, 0.5606], ["In", 0.3055, 0.2783, 0.7705], ["O", 0.7814, 0.0491, 0.6469], ["In", 0.4962, 0.5217, 0.7071], ["In", 0.3922, 0.6602, 0.138], ["In", 0.7922, 0.0367, 0.8218], ["O", 0.0027, 0.8005, 0.5582], ["O", 0.0861, 0.1609, 0.1113], ["In", 0.0281, 0.7752, 0.7863], ["In", 0.9351, 0.3438, 0.232], ["O", 0.896, 0.3734, 0.8437], ["O", 0.4581, 0.1884, 0.7064], ["O", 0.35, 0.7469, 0.7804], ["O", 0.2992, 0.3432, 0.113], ["O", 0.2263, 0.1764, 0.6426], ["O", 0.1084, 0.9723, 0.38], ["O", 0.7531, 0.4846, 0.0136], ["O", 0.3474, 0.8902, 0.2898], ["In", 0.5029, 0.8237, 0.7506], ["In", 0.1263, 0.7169, 0.0865], ["O", 0.5712, 0.5736, 0.1392], ["O", 0.9468, 0.1176, 0.8511], ["In", 0.7146, 0.439, 0.4806], ["O", 0.2971, 0.8947, 0.5304], ["In", 0.1007, 0.7927, 0.3939], ["O", 0.4433, 0.6706, 0.3203], ["In", 0.6098, 0.5843, 0.9581], ["In", 0.4545, 0.3705, 0.0004], ["In", 0.1619, 0.4556, 0.1213], ["Er", 0.6246, 0.7059, 0.2666], ["O", 0.6009, 0.2974, 0.0738], ["O", 0.4266, 0.6319, 0.5697], ["O", 0.8823, 0.8759, 0.7718], ["O", 0.3858, 0.9802, 0.7882], ["In", 0.6197, 0.2498, 0.6633], ["In", 0.9136, 0.4291, 0.6742], ["O", 0.1319, 0.9294, 0.7458], ["In", 0.9133, 0.6424, 0.2493], ["In", 0.3785, 0.0467, 0.6136], ["O", 0.782, 0.9881, 0.9938]]}, "run_times": ["r²SCAN and HSE06 on the channel in our DFT code, 2 runs (3 to 12 atoms): 22 to 28 s each on 16 vCPUs (AMD EPYC, Intel Xeon).", "melt, quench and vibrations of the glass with PET-MAD, 6 runs (115 atoms): 1,859 to 2,438 s each on 4 vCPUs (AMD EPYC).", "r²SCAN relaxation of the glass in our DFT code, 6 runs (115 atoms): 182 to 419 s each on 16 vCPUs (AMD EPYC).", "levels of the glass in our DFT code, once with HSE06 and twice with dielectric-dependent PBE0, 6 runs (115 atoms): 327 to 996 s each on 16 vCPUs (AMD EPYC, Intel Xeon).", "melt and quench of the film with PET-MAD, 16 runs (137 atoms): 881 to 2,602 s each on 4 vCPUs (AMD EPYC, Intel Xeon).", "relaxation of the sheet on the film with PET-MAD and D3, 16 runs (173 atoms): 223 to 581 s each on 4 vCPUs (AMD EPYC, Intel Xeon).", "r²SCAN+rVV10 relaxation of the stack in our DFT code, 16 runs (173 atoms): 62 to 186 s each on 16 vCPUs (AMD EPYC, Intel Xeon)."]}